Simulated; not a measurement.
{"formula": "Ru", "space_group": "P6_3/mmc", "property": "relaxed structure and ground state", "method": {"name": "vdW-DF3-opt2", "program": "VASP 6.6.1", "in_general": "The crystal is relaxed with density functional theory in VASP, a plane-wave PAW code, using vdW-DF3-opt2, a nonlocal van der Waals functional, with spin. DFT starts from a learned potential's guess (PET-MAD or PET-OMat) where that lies near the starting structure, and from the starting structure too where the guess goes far. A few collinear magnetic orders are tried wherever a moment survives, and the relaxation keeps the starting symmetry unless such an order lowers it. All this is at 0 K, for perfectly ordered crystals, without zero-point energy, spin–orbit coupling or a Hubbard U. VASP gives the energies, forces and stresses, and our own optimiser moves the atoms and the cell, with the stress corrected for the finite cutoff."}, "structure": {"cell": {"a": 2.707, "c": 4.27}, "sites": [["Ru", "2c", "1/3", "2/3", 0.25]], "relaxed_in": "vdW-DF3-opt2", "starting_structure": "a measured one from the Crystallography Open Database", "before_relaxation": {"space_group": "P6_3/mmc", "cell": {"a": 2.706, "c": 4.282}, "sites": [["Ru", "2c", "1/3", "2/3", 0.25]]}}, "values": {"volume_Å3_per_atom": 13.55, "density_g_per_cm3": 12.39, "formation_energy_eV_per_atom": 0.0, "band_gap_eV": 0.0, "magnetic_order": "none"}, "measured": ["Measured at an unlisted temperature: a = 2.706 Å and c = 4.282 Å (Zapiski Vserossijskogo Mineralogicheskogo Obshchestva 127, 41, 1998; COD 9017842). The relaxed volume is 0.2% smaller."], "notes_on_the_results": {"notes": ["Relaxed Ru: space group P6_3/mmc, 2 atoms in the primitive cell, 13.55 Å³ per atom, 12.39 g/cm³", "Neighbours: Ru has 12 Ru (6 at 2.65 and 6 at 2.71 Å) [anticuboctahedron].", "Formation energy: 0.000 eV per atom, from hcp Ru (space group P6_3/mmc).", "Magnetism: no moments. No lower state came from starting with parallel or opposed spins.", "Band gap (vdW-DF3-opt2): none, so it is a metal. The density of states at the Fermi level, averaged over about 0.1 eV, is 0.81 per eV per atom."]}, "run_times": {"this_calculation": ["VASP, vdW-DF3-opt2 single point, 6 runs (light settings): from 16 s (2 atoms, 1,764 k-points) to 71 s (4 atoms, 882 k-points, spin-polarised) on 16 vCPUs, summing to 4.1 min.", "The learned potential PET-OMat, finite-difference Hessian to precondition DFT's relaxation, 2 runs (2 atoms): 10 to 11 s each on 4 vCPUs (AMD EPYC).", "VASP, vdW-DF3-opt2 relaxation, 2 runs (2 atoms, 3 steps): 56 s (2,250 k-points) and 91 s (5,200 k-points) on 16 vCPUs (AMD EPYC).", "VASP, vdW-DF3-opt2 single point with band energies (2 atoms, 2,025 k-points, bands at 300 k-points): 41 s on 16 vCPUs (Intel Xeon).", "Together these used 1.9 vCPU-hours."]}}